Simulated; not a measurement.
{"material": "amorphous SiO₂/largely crystalline HfO₂ with an oxide layer of 75% Nd and 25% In", "family": "dipole layers between amorphous silica and largely crystalline hafnia", "design": {"dopant": "In", "codopant": "Nd", "share": 75}, "added_cations_1e14_per_cm2": {"In": 1.81, "Nd": 5.44}, "method": "Learned potentials made this structure. NEP89 quenched the two films, and PET-MAD relaxed them, and then, with every mass set to 25 u, melted the middle of the stack at 5000 K, held it at 3200 K for 4.5 ps, cooled it to 1400 K in 9 ps and then to 100 K, and relaxed it. r²SCAN in our DFT code at 500 eV (PAW, Γ point, dipole correction) then relaxed it for up to 12 steps, towards 0.12 eV/Å. Atoms tagged 0 stayed where the potentials put them, and those tagged 2 moved as one body. The undoped stacks' and crystalline oxides' values were calculated beforehand in our DFT code, with the same PAW files. A threshold shift is the vacuum step of a blank, which is the same stack with a layer of HfO₂, less this stack's. The learned potential is poor for open 4f shells, so it melted La in place of Nd, and only the DFT relaxation tells the two apart. There Nd is trivalent, with its 4f electrons held in the core, so their levels are left out of the gap.", "check_against_measurements": "This method missed its check: for six elements, differences between mean shifts were 0.32 V off, where 0.25 was allowed and predicting no change gives 0.44. That supports a large change's direction, and not its size. The other quantities are unchecked. No measured shift was compared for In. No measured shift was compared for Nd.", "limits": "There is no silicon channel, gate metal or fixed charge, and the layer was put at the interface by hand. The potentials have no explicit long-range electrostatics. PET-MAD's energies favour large dipoles more than r²SCAN's do, so it probably exaggerates differences between layers. The slab's free faces can set its gap. The melt's height is fixed by an assumed volume for each oxide, which the added thickness mostly repeats.", "note": "This is one small glass. Its step scatters from glass to glass by 0.6 to 1.2 V, depending on the layer, so only the mean of many is a prediction. A state's shares are as our DFT code divides it among the atoms, and another division would give other shares.", "caution": "Some of these results are doubtful; see the notes after them.", "zero_of_the_shifts": "The blank only adds HfO₂ to HfO₂, which should shift nothing, yet its vacuum step lies 0.26 ± 0.05 V from that of the stack with no layer, for an unknown cause. So the zero of these shifts is unsure by about that much, and those from the blank were mostly more negative than the measured ones.", "threshold_shift_of_all_cells_V": {"mean": -0.506, "standard_error": 0.07, "cells": 128, "mean_from_the_stack_with_no_layer": -0.242}, "r2SCAN": {"vacuum_step_hafnia_less_silica_eV": -1.655, "slab_gap_eV": 4.065, "highest_filled_state_shares": {"O": 0.95, "Si": 0.01, "Hf": 0.0, "Nd": 0.04, "In": 0.0}, "lowest_empty_state_shares": {"O": 0.53, "Si": 0.01, "Hf": 0.23, "Nd": 0.09, "In": 0.13}, "threshold_shift_V": -0.272, "largest_force_left_eV_per_angstrom": 0.098, "dopants": {"In": {"effective_coordination_number": 4.49, "oxygen_bond_angstrom": 2.114, "share_of_its_oxygens_on_Si": 0.3, "share_of_its_oxygens_on_Hf": 0.5}, "Nd": {"effective_coordination_number": 5.42, "oxygen_bond_angstrom": 2.395, "share_of_its_oxygens_on_Si": 0.39, "share_of_its_oxygens_on_Hf": 0.48}}, "Si_O_Si_bridges": 44, "oxygens_on_one_Si": 8, "O_O_bonds": 0}, "structure_from_the_learned_potentials": {"cell_angstrom": [10.5, 10.5, 29.0], "elements": "O O O O Si O O Si Si Si O O Si O O O O Si Si O O O O O Si Si O Si O O O O O Si Si Si O Si Si Si Si O O O O O O Si O O O O O O O O O O Si Si Si O O Si O O Si O O O Si O O O O O Hf O O Hf O O O O Hf O O O O O O O Hf O Hf O Hf O O Hf O O Hf Hf Hf Hf O Hf Hf O O Hf O O Hf O O O O O O Hf Hf O Hf O O O O O Hf Hf Hf O O Hf O Hf O O Hf O O O O O Nd O In O O O Nd Nd O O O In O Nd O O Nd Nd", "tags": "10110100000110001001000101100101011111111000110110010101111011101001000121111222212212211111221112221112111221121212212121112112121222221221122211111111111111111111", "positions_angstrom": [[2.322, 6.243, 10.274], [8.428, 9.501, 7.257], [1.402, 2.51, 9.308], [8.803, 2.107, 13.555], [6.46, 1.243, 5.781], [9.098, 9.14, 11.775], [7.334, 5.438, 5.498], [0.918, 10.482, 6.295], [5.293, 10.36, 8.025], [8.407, 6.592, 5.956], [3.147, 2.494, 5.864], [8.162, 6.748, 11.525], [7.875, 8.334, 11.149], [2.041, 4.934, 5.834], [6.105, 4.55, 7.748], [6.341, 0.931, 7.373], [5.174, 10.261, 9.656], [0.314, 2.493, 8.108], [7.405, 8.448, 7.953], [1.591, 10.413, 9.921], [0.814, 1.424, 7.018], [8.409, 8.034, 5.126], [5.873, 8.886, 7.564], [4.703, 5.278, 9.922], [0.693, 5.272, 6.702], [5.02, 9.246, 10.958], [5.252, 1.699, 11.859], [3.574, 0.929, 5.909], [9.287, 2.164, 8.501], [5.495, 2.848, 9.593], [3.861, 0.274, 7.385], [4.067, 10.0, 12.079], [2.281, 0.068, 5.397], [0.524, 9.515, 9.07], [3.851, 6.349, 10.811], [9.563, 1.219, 14.721], [4.356, 7.87, 10.45], [0.946, 6.492, 9.517], [9.104, 1.203, 9.845], [9.55, 5.941, 11.781], [3.829, 1.122, 12.359], [7.872, 6.982, 7.448], [10.147, 10.115, 5.346], [5.003, 0.852, 5.111], [6.427, 8.892, 11.715], [0.476, 8.033, 9.672], [0.218, 3.897, 7.367], [6.354, 2.315, 10.866], [2.518, 1.695, 11.564], [9.927, 5.966, 5.931], [1.153, 6.205, 7.929], [9.195, 4.587, 12.66], [7.592, 0.254, 5.12], [1.955, 8.783, 13.77], [3.555, 4.084, 7.875], [7.579, 1.328, 10.372], [3.846, 6.106, 12.391], [7.102, 3.396, 11.822], [1.343, 1.415, 10.511], [6.264, 4.364, 6.116], [8.056, 3.485, 13.13], [9.607, 10.26, 9.312], [10.31, 5.649, 10.365], [4.898, 4.13, 8.788], [10.265, 1.561, 10.984], [6.743, 2.852, 5.666], [3.355, 4.049, 6.249], [0.595, 1.614, 14.934], [0.94, 9.397, 7.499], [4.732, 4.597, 5.56], [8.635, 9.6, 5.648], [7.621, 8.436, 9.544], [4.464, 9.582, 22.074], [0.698, 7.75, 19.358], [1.359, 4.768, 14.998], [5.424, 6.397, 18.546], [9.524, 4.312, 18.481], [7.233, 0.836, 23.834], [1.935, 9.58, 21.868], [0.693, 2.582, 23.456], [7.233, 7.838, 23.845], [5.815, 4.294, 19.983], [7.233, 4.331, 23.84], [4.79, 4.336, 23.882], [4.304, 0.709, 18.607], [4.79, 7.83, 23.885], [4.468, 2.584, 22.069], [7.851, 7.814, 20.115], [8.374, 0.832, 20.154], [8.394, 4.396, 20.233], [0.539, 4.448, 19.862], [2.876, 9.664, 18.258], [5.938, 2.583, 23.462], [9.712, 9.582, 22.077], [4.356, 4.322, 18.538], [3.081, 4.322, 20.262], [6.893, 2.54, 19.793], [4.791, 0.835, 23.885], [7.184, 6.091, 21.884], [5.937, 9.582, 23.466], [7.819, 5.428, 17.897], [3.136, 7.776, 20.181], [9.476, 0.926, 18.256], [0.688, 6.083, 23.458], [1.616, 2.65, 19.709], [1.54, 9.651, 19.707], [0.488, 0.9, 19.793], [3.35, 7.832, 22.353], [5.932, 6.083, 23.466], [0.18, 9.762, 17.857], [10.094, 7.814, 15.471], [8.597, 7.834, 22.367], [2.954, 5.903, 18.207], [7.183, 9.584, 21.88], [7.044, 5.968, 19.708], [4.467, 6.085, 22.066], [10.045, 4.336, 23.887], [2.363, 7.828, 16.518], [1.986, 7.836, 23.832], [5.81, 0.83, 20.075], [9.713, 6.086, 22.072], [1.807, 6.094, 19.817], [7.029, 9.676, 19.715], [3.003, 0.898, 20.187], [3.353, 4.334, 22.35], [6.115, 0.085, 15.103], [4.047, 1.001, 16.597], [1.94, 2.585, 21.868], [5.333, 9.32, 18.634], [1.986, 4.33, 23.825], [3.93, 7.821, 18.014], [3.355, 0.833, 22.351], [8.601, 4.335, 22.365], [10.046, 0.834, 23.885], [9.716, 2.586, 22.073], [0.692, 9.58, 23.458], [10.44, 5.846, 17.458], [8.603, 0.834, 22.362], [1.986, 0.831, 23.822], [7.578, 6.866, 15.278], [0.537, 7.844, 17.195], [1.937, 6.089, 21.872], [10.044, 7.831, 23.889], [7.188, 2.588, 21.879], [3.604, 1.429, 13.916], [4.969, 7.835, 16.228], [7.707, 9.161, 15.733], [7.956, 10.008, 17.984], [10.487, 8.823, 13.277], [9.346, 10.172, 14.312], [7.412, 3.988, 14.531], [4.87, 4.397, 16.496], [2.247, 2.788, 15.787], [6.312, 2.193, 15.952], [8.188, 2.659, 18.253], [2.93, 2.796, 18.211], [0.237, 2.691, 17.968], [6.141, 6.015, 16.372], [5.496, 2.467, 18.249], [3.856, 9.81, 15.049], [0.01, 6.677, 12.898], [8.742, 1.297, 16.145], [9.495, 5.575, 15.104], [2.433, 6.549, 14.11]]}, "structure_after_r2SCAN": {"cell_angstrom": [10.5, 10.5, 29.0], "elements": "O O O O Si O O Si Si Si O O Si O O O O Si Si O O O O O Si Si O Si O O O O O Si Si Si O Si Si Si Si O O O O O O Si O O O O O O O O O O Si Si Si O O Si O O Si O O O Si O O O O O Hf O O Hf O O O O Hf O O O O O O O Hf O Hf O Hf O O Hf O O Hf Hf Hf Hf O Hf Hf O O Hf O O Hf O O O O O O Hf Hf O Hf O O O O O Hf Hf Hf O O Hf O Hf O O Hf O O O O O Nd O In O O O Nd Nd O O O In O Nd O O Nd Nd", "tags": "10110100000110001001000101100101011111111000110110010101111011101001000121111222212212211111221112221112111221121212212121112112121222221221122211111111111111111111", "positions_angstrom": [[2.288, 6.116, 10.307], [8.428, 9.501, 7.257], [1.408, 2.54, 9.285], [8.51, 2.025, 13.204], [6.46, 1.243, 5.781], [9.001, 9.049, 11.719], [7.334, 5.438, 5.498], [0.918, 10.482, 6.295], [5.293, 10.36, 8.025], [8.407, 6.592, 5.956], [3.147, 2.494, 5.864], [8.05, 6.651, 11.4], [7.78, 8.253, 11.113], [2.041, 4.934, 5.834], [6.105, 4.55, 7.748], [6.341, 0.931, 7.373], [5.148, 10.236, 9.653], [0.314, 2.493, 8.108], [7.405, 8.448, 7.953], [1.619, 10.425, 9.892], [0.814, 1.424, 7.018], [8.409, 8.034, 5.126], [5.873, 8.886, 7.564], [4.713, 5.25, 9.943], [0.693, 5.272, 6.702], [4.956, 9.202, 10.925], [5.328, 1.682, 11.785], [3.574, 0.929, 5.909], [9.287, 2.164, 8.501], [5.424, 2.76, 9.477], [3.861, 0.274, 7.385], [4.04, 10.04, 12.039], [2.281, 0.068, 5.397], [0.552, 9.498, 9.073], [3.818, 6.294, 10.835], [9.376, 1.267, 14.384], [4.238, 7.845, 10.447], [0.956, 6.466, 9.508], [9.12, 1.173, 9.82], [9.471, 5.882, 11.605], [3.869, 1.188, 12.218], [7.872, 6.982, 7.448], [10.147, 10.115, 5.346], [5.003, 0.852, 5.111], [6.336, 8.795, 11.702], [0.563, 8.027, 9.709], [0.218, 3.897, 7.367], [6.353, 2.296, 10.716], [2.577, 1.764, 11.432], [9.927, 5.966, 5.931], [1.153, 6.205, 7.929], [9.126, 4.516, 12.48], [7.592, 0.254, 5.12], [1.958, 8.686, 13.557], [3.555, 4.084, 7.875], [7.581, 1.296, 10.304], [3.867, 6.047, 12.407], [7.009, 3.518, 11.549], [1.356, 1.428, 10.457], [6.264, 4.364, 6.116], [7.901, 3.488, 12.895], [9.626, 10.225, 9.313], [10.232, 5.615, 10.2], [4.898, 4.13, 8.788], [10.286, 1.539, 10.955], [6.743, 2.852, 5.666], [3.355, 4.049, 6.249], [0.337, 1.848, 14.584], [0.94, 9.397, 7.499], [4.732, 4.597, 5.56], [8.635, 9.6, 5.648], [7.564, 8.449, 9.53], [3.939, 9.527, 21.616], [0.221, 7.703, 19.007], [1.184, 4.813, 14.776], [4.96, 6.335, 18.077], [9.027, 4.252, 18.061], [6.708, 0.781, 23.375], [1.41, 9.525, 21.409], [0.168, 2.527, 22.998], [6.708, 7.783, 23.387], [5.314, 4.25, 19.549], [6.708, 4.276, 23.382], [4.265, 4.281, 23.424], [3.843, 0.624, 18.187], [4.264, 7.775, 23.426], [3.944, 2.529, 21.61], [7.364, 7.759, 19.657], [7.876, 0.787, 19.697], [7.883, 4.311, 19.786], [0.04, 4.412, 19.439], [2.418, 9.62, 17.889], [5.413, 2.528, 23.004], [9.186, 9.527, 21.618], [3.9, 4.271, 18.074], [2.592, 4.245, 19.8], [6.397, 2.489, 19.344], [4.266, 0.78, 23.426], [6.659, 6.036, 21.426], [5.412, 9.527, 23.007], [7.326, 5.343, 17.484], [2.691, 7.668, 19.722], [9.02, 0.895, 17.859], [0.163, 6.028, 23.0], [1.141, 2.61, 19.241], [1.042, 9.633, 19.284], [-0.002, 0.858, 19.401], [2.825, 7.778, 21.895], [5.408, 6.028, 23.007], [-0.312, 9.718, 17.479], [9.794, 7.82, 15.062], [8.072, 7.779, 21.909], [2.494, 5.805, 17.766], [6.658, 9.529, 21.422], [6.54, 5.91, 19.259], [3.942, 6.03, 21.607], [9.52, 4.281, 23.429], [1.848, 7.775, 16.289], [1.461, 7.781, 23.373], [5.335, 0.745, 19.62], [9.188, 6.031, 21.614], [1.323, 6.014, 19.364], [6.564, 9.61, 19.221], [2.506, 0.885, 19.744], [2.828, 4.279, 21.892], [5.948, 0.03, 14.729], [3.751, 0.898, 16.212], [1.415, 2.53, 21.409], [4.884, 9.22, 18.14], [1.461, 4.275, 23.366], [3.448, 7.738, 17.624], [2.83, 0.778, 21.893], [8.076, 4.28, 21.907], [9.521, 0.779, 23.427], [9.191, 2.531, 21.615], [0.166, 9.525, 22.999], [9.948, 5.804, 17.068], [8.078, 0.779, 21.904], [1.461, 0.776, 23.363], [7.319, 6.932, 15.02], [0.035, 7.8, 16.873], [1.412, 6.034, 21.414], [9.519, 7.776, 23.431], [6.663, 2.534, 21.42], [3.6, 1.56, 13.748], [4.312, 7.538, 15.666], [7.644, 9.203, 15.244], [7.487, 9.973, 17.495], [10.498, 8.743, 13.089], [9.388, 10.197, 14.049], [7.278, 3.977, 14.314], [4.481, 4.324, 16.016], [2.155, 2.816, 15.298], [6.059, 2.11, 15.655], [7.649, 2.599, 17.758], [2.448, 2.762, 17.707], [-0.283, 2.636, 17.636], [5.817, 5.942, 15.874], [5.017, 2.424, 17.831], [3.784, 9.773, 14.662], [-0.084, 6.611, 12.711], [8.462, 1.267, 15.755], [9.355, 5.584, 14.718], [2.5, 6.522, 14.163]]}, "notes_on_the_results": {"known_limit": "Where our DFT code holds a lanthanide's 4f shell in the core, it uses pslibrary's PAW files with an added f projector. That projector was set by agreement with VASP, so a repeat in VASP isn't wholly independent. "}, "run_times": ["melt and quench of 2 cells with the learned potential PET-MAD, 64 runs (164 atoms): 2,383 to 6,488 s each on 4 vCPUs (AMD EPYC, Intel Xeon).", "r²SCAN relaxation in our DFT code, 128 runs (164 atoms): 178 to 1,226 s each on 16 vCPUs (AMD EPYC, Intel Xeon).", "HSE06 single point in our DFT code, 4 runs (164 atoms): 500 to 1,017 s each on 16 vCPUs (AMD EPYC, Intel Xeon)."]}